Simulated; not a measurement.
{"formula": "AgCuPdF6", "space_group": "P4_2nm", "property": "Bader charges", "method": {"name": "r²SCAN+U (U = 3 eV on Cu), with Bader's analysis of the density", "program": "our DFT code", "known_error": "In our tests on over 100 crystals, our DFT code's and VASP's mean charges of an element differed by 0.01 e in the median, and by about 0.3 e at most, in perchlorates, where our DFT code's match a calculation with all the electrons."}, "notes": ["A Bader charge is not an oxidation state: in a salt it's usually smaller, and in an alloy it also counts how the atoms share the space.", "Our own script averages the atoms' charges, and gives any maximum of the density on a bond between two like atoms of a non-metal or metalloid to those atoms.", "Electrons between the atoms, as in an electride, count as an atom's unless the density has a maximum there.", "The remaining notes are on the crystal's structure and ground state.", "r²SCAN+U can choose the wrong magnetic order, or give one to a crystal that really has none."], "caution": "The crystal's structure or ground state is in some doubt; see the notes after the results.", "structure": {"cell": {"a": 4.838, "c": 10.147}, "sites": [["Ag", "2a", 0, 0, 0], ["Cu", "2a", 0, 0, 0.3339], ["Pd", "2a", 0, 0, 0.6729], ["F", "4c", 0.1864, 0.1864, 0.5043], ["F", "4c", 0.2047, 0.2047, 0.1821], ["F", "4c", 0.223, 0.223, 0.8247]], "relaxed_in": "r²SCAN+U (U = 3 eV on Cu)", "starting_structure": "a calculated one from the Alexandria database"}, "values": {"mean_charges_e": {"Ag": 1.11, "Cu": 1.45, "Pd": 1.47, "F": -0.67}, "mean_basin_volumes_Å3": {"Ag": 16.1, "Cu": 9.2, "Pd": 13.7, "F": 13.3}}, "ground_state": {"method": "r²SCAN+U", "program": "our DFT code", "energy_above_hull_meV_per_atom": 65, "magnetic_order": "ferrimagnetic"}, "notes_on_the_results": {"notes": ["The remaining notes are on the crystal's structure and ground state.", "The crystal comes out as a metal with its U, which suits insulators: a U favours moments, and an order of charges or orbitals that would open a gap can be missed."]}, "run_times": {"this_property": ["Our DFT code, r²SCAN+U single point with Bader charges (18 atoms, 400 k-points, spin-polarised): 71 s on 16 vCPUs (AMD EPYC)."]}}